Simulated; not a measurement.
{"formula": "Mg3Pd12Sb", "space_group": "P4/mmm", "property": "orbital make-up of the electronic states", "method": {"name": "r²SCAN, with Löwdin's projections of the states", "program": "our DFT code", "known_error": "In our tests on 61 crystals, our DFT code and VASP agreed within 0.05 eV on a centre and 1 point on a share nine times in ten, but another choice of orbitals often changes a share by 10 to 60% of itself, and typically moves a centre by 0.1 eV, or by 0.3 for an early metal's d and 0.7 for a metal's p."}, "notes": ["Our DFT code projects the states on free atoms' orbitals, made orthogonal by Löwdin's method, and our own script averages over energy, so counts and shares are approximate.", "A shell's centre is the mean energy of the middle 80% of its filled states, over all its element's atoms, and its marks are the means around their 10% and 90% points. Its count includes its share of the bonds, so a formally empty shell has one too.", "Energies are from the Fermi level, and states are counted down to −12 eV, or −17 for Sb 5s and Sb 5p. A shell may have gaps between its marks, so its centre is a mean and needn't be a level. Weight in a distant band can pull a mark far out, and the centre too.", "Densities of states are of both spins, and are converged to about 5%, except beside narrow peaks and in dips. Those at the Fermi level are averaged over about 0.1 eV, so beside a steep edge they take in its tail.", "The rest of the states lies in shells that aren't named, such as most elements' outer s, or in no orbital, as between the atoms. Most metals' empty p shells aren't projected on, so their neighbours' counts and shares take in part of that weight.", "These states are calculated without spin–orbit coupling, which would split Sb 5p."], "structure": {"cell": {"a": 3.97, "c": 15.679}, "sites": [["Mg", "1a", 0, 0, 0], ["Mg", "2g", 0, 0, 0.2463], ["Pd", "1c", 0.5, 0.5, 0], ["Pd", "1d", 0.5, 0.5, 0.5], ["Pd", "2h", 0.5, 0.5, 0.2472], ["Pd", "4i", 0, 0.5, 0.1231], ["Pd", "4i", 0, 0.5, 0.3721], ["Sb", "1b", 0, 0, 0.5]], "relaxed_in": "r²SCAN", "starting_structure": "a calculated one from the Alexandria database"}, "values": {"filled_shells": {"Pd 4d": {"electrons_per_atom": 9.4, "centre_eV": -2.62, "lower_mark_eV": -4.4, "upper_mark_eV": -0.9}, "Sb 5s": {"electrons_per_atom": 1.6, "centre_eV": -9.63, "lower_mark_eV": -11.5, "upper_mark_eV": -1.1}, "Sb 5p": {"electrons_per_atom": 3.0, "centre_eV": -4.89, "lower_mark_eV": -6.4, "upper_mark_eV": -1.4}}, "states_at_the_fermi_level_per_eV_per_atom": 0.74, "mean_states_per_eV_per_atom_in_ranges_from_the_fermi_level": {"−1.5 to 0 eV": 1.25, "−0.3 to 0 eV": 0.9, "0 to 0.3 eV": 0.55, "0 to 1.5 eV": 0.32}, "shares_at_the_fermi_level_percent": {"Pd 4d": 79, "Sb 5p": 2, "the rest": 19}, "states_at_the_fermi_level_per_eV_per_atom_of_its_element": {"Pd 4d": 0.78, "Sb 5s": 0.03, "Sb 5p": 0.26}}, "ground_state": {"method": "r²SCAN", "program": "our DFT code", "energy_above_hull_meV_per_atom": 12, "magnetic_order": "none"}, "notes_on_the_results": {"notes": ["Within 1.5 eV of the Fermi level the density of states, per eV and atom and averaged over about 0.1 eV, is highest (2.10) at the lower end of that range. Within 1.5 eV of the Fermi level it is lowest (0.22) at +0.70 eV."]}, "run_times": {"this_property": ["Our DFT code, r²SCAN single point with density of states (16 atoms, 243 k-points, 1,445-point k-mesh for the density of states): 52 s on 16 vCPUs (Intel Xeon)."]}}